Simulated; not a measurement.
{"formula": "YAlO3", "space_group": "R-3c", "property": "infrared spectrum", "method": {"name": "r²SCAN, from the harmonic vibrations at Γ and the Born charges", "program": "dft", "known_error": "In our tests of r²SCAN on 200 measured infrared and Raman lines of 41 crystals, half of the frequencies were within 1.6% and nine in ten within 7%, soft ones worst, but no intensity was compared with a measurement."}, "notes": ["By symmetry, the optical modes are A1g + 4Eg, seen in Raman spectra alone; 3A2u + 5Eu, seen in infrared spectra alone; and 2A1u + 3A2g, seen in neither.", "Only a few kinds of bond are examined in naming a mode's motion, so it may also stretch others.", "The lines are at their harmonic, transverse frequencies. Stability away from Γ wasn't calculated. Intensities are areas, averaged over directions and for a mole of the formula as it's written. A relative one has the largest as 100, and is null where symmetry forbids the line. Brackets give the direction of the field that is absorbed. Only the main shares of the kinetic energy are given.", "The remaining notes are on the crystal's structure and ground state.", "The gap in r²SCAN is typically 20 to 30% too narrow, by our tests."], "caution": "The crystal's structure or ground state is in some doubt; see the notes after the results.", "values": {"infrared_active_lines": 8, "strongest_line_cm-1": 463, "its_intensity_km_per_mol": 1893, "total_intensity_km_per_mol": 4335, "highest_polar_longitudinal_frequency_cm-1": 790, "lines": [{"frequency_cm-1": 33, "symmetry": "Eg", "relative_intensity": null, "raman_active": true, "kinetic_energy": "O 76%, Y 24%"}, {"frequency_cm-1": 83, "symmetry": "A2u (∥ c)", "relative_intensity": 31, "raman_active": false, "kinetic_energy": "O 51%, Y 43%"}, {"frequency_cm-1": 116, "symmetry": "A2g", "relative_intensity": null, "raman_active": false, "kinetic_energy": "Y 97%"}, {"frequency_cm-1": 196, "symmetry": "Eu (⊥ c)", "relative_intensity": 36, "raman_active": false, "kinetic_energy": "O 65%, Y 28%"}, {"frequency_cm-1": 244, "symmetry": "Eg", "relative_intensity": null, "raman_active": true, "kinetic_energy": "Y 76%, O 24%"}, {"frequency_cm-1": 335, "symmetry": "Eu (⊥ c)", "relative_intensity": 5, "raman_active": false, "kinetic_energy": "O 63%, Al 20%, Y 17%"}, {"frequency_cm-1": 371, "symmetry": "A1g", "relative_intensity": null, "raman_active": true, "kinetic_energy": "O 100%"}, {"frequency_cm-1": 434, "symmetry": "A2u (∥ c)", "relative_intensity": 25, "raman_active": false, "kinetic_energy": "Al 65%, O 32%"}, {"frequency_cm-1": 463, "symmetry": "Eu (⊥ c)", "relative_intensity": 100, "raman_active": false, "kinetic_energy": "Al 53%, O 47%", "motion": "stretches Al–O"}, {"frequency_cm-1": 469, "symmetry": "A2g", "relative_intensity": null, "raman_active": false, "kinetic_energy": "O 97%"}, {"frequency_cm-1": 491, "symmetry": "A1u", "relative_intensity": null, "raman_active": false, "kinetic_energy": "O 73%, Al 27%"}, {"frequency_cm-1": 505, "symmetry": "Eg", "relative_intensity": null, "raman_active": true, "kinetic_energy": "O 100%", "motion": "stretches Al–O"}, {"frequency_cm-1": 506, "symmetry": "Eu (⊥ c)", "relative_intensity": 9, "raman_active": false, "kinetic_energy": "Al 97%", "motion": "stretches Al–O"}, {"frequency_cm-1": 520, "symmetry": "A1u", "relative_intensity": null, "raman_active": false, "kinetic_energy": "Al 73%, O 27%"}, {"frequency_cm-1": 557, "symmetry": "Eg", "relative_intensity": null, "raman_active": true, "kinetic_energy": "O 100%"}, {"frequency_cm-1": 641, "symmetry": "A2u (∥ c)", "relative_intensity": 13, "raman_active": false, "kinetic_energy": "O 88%", "motion": "stretches Al–O"}, {"frequency_cm-1": 703, "symmetry": "Eu (⊥ c)", "relative_intensity": 11, "raman_active": false, "kinetic_energy": "O 93%", "motion": "stretches Al–O"}, {"frequency_cm-1": 780, "symmetry": "A2g", "relative_intensity": null, "raman_active": false, "kinetic_energy": "O 100%", "motion": "stretches Al–O"}]}, "structure": {"cell": {"a": 5.261, "c": 12.638}, "sites": [["Y", "6a", 0, 0, 0.25], ["Al", "6b", 0, 0, 0], ["O", "18e", 0.4264, 0, 0.25]], "relaxed_in": "r²SCAN", "starting_structure": "a calculated one from the Open Quantum Materials Database"}, "ground_state": {"method": "r²SCAN", "program": "dft", "energy_above_hull_meV_per_atom": 26, "magnetic_order": "none"}, "notes_on_the_results": {"notes": ["The Born charges, as means over directions and each element's atoms, are 3.94 for Y, 2.94 for Al and −2.29 for O.", "The remaining notes are on the crystal's structure and ground state.", "The crystal lies 26 meV per atom above another structure of this formula, one from the Materials Project in space group Pnma."]}, "run_times": {"this_property": ["r²SCAN DFPT Γ-point phonons, permittivity and Born charges with their ground state (10 atoms, 108 k-points, further k-points of its own for the field's response): 11 s on 16 vCPUs (AMD EPYC)."]}}